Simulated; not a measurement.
{"formula": "CaGa2SnO6", "space_group": "R3", "property": "elastic stiffness", "method": {"name": "r²SCAN, from the stresses under strains of about 1% with the atoms relaxed, at 0 K", "program": "dft", "known_error": "In our tests of r²SCAN on semiconductors and insulators without moments, the bulk modulus was typically 6% from the measured one (167 crystals), and the shear modulus 4%, mostly too high (57)."}, "notes": ["The constants are the independent ones, in Voigt's notation, with x along a and y in the plane of a and b.", "The first three moduli are a polycrystal's, as Hill's means of Reuss's and Voigt's bounds, and they give the sound speeds and the Debye temperature. The hydrostatic bulk modulus is a single crystal's, in the limit of zero pressure. The minimum conductivity is Cahill's estimate of what vibrations alone would carry in the same solid fully disordered, at high temperature, and isn't the crystal's.", "An elastically stable crystal can still have unstable vibrations.", "The values leave out spin–orbit coupling.", "The remaining notes are on the crystal's structure and ground state.", "The gap in r²SCAN is typically 20 to 30% too narrow, by our tests."], "values": {"bulk_modulus_GPa": 165, "shear_modulus_GPa": 70.8, "young_modulus_GPa": 186, "poisson_ratio": 0.31, "elastically_stable": true, "elastic_constants_GPa": {"C11": 308, "C12": 156, "C13": 88.1, "C33": 237, "C44": 62.9, "C14": 15.9, "C15": 14.8}, "density_g_per_cm3": 5.86, "hydrostatic_bulk_modulus_GPa": 161, "bulk_modulus_bounds_GPa": [161, 169], "shear_modulus_bounds_GPa": [66.5, 75.1], "universal_anisotropy_index": 0.69, "bulk_over_shear_modulus": 2.33, "young_moduli_along_x_y_z_GPa": [204, 204, 203], "linear_compressibilities_along_x_y_z_per_TPa": [1.57, 1.57, 3.05], "longitudinal_sound_speed_km_per_s": 6.65, "transverse_sound_speed_km_per_s": 3.48, "mean_sound_speed_km_per_s": 3.89, "debye_temperature_K": 518, "minimum_lattice_thermal_conductivity_W_per_m_K": 1.5}, "structure": {"cell": {"a": 5.278, "c": 13.888}, "sites": [["Ca", "3a", 0, 0, 0], ["Ga", "3a", 0, 0, 0.2254], ["Ga", "3a", 0, 0, 0.7276], ["Sn", "3a", 0, 0, 0.5177], ["O", "9b", 0.0327, 0.3407, 0.7949], ["O", "9b", 0.0862, 0.732, 0.2895]], "relaxed_in": "r²SCAN", "starting_structure": "a calculated one from the Alexandria database"}, "ground_state": {"method": "r²SCAN", "program": "dft", "energy_above_hull_meV_per_atom": 79, "magnetic_order": "none"}, "run_times": {"this_property": ["r²SCAN relaxation in a fixed cell for the elastic constants, 5 runs (10 atoms, 196 k-points): from 6 s (3 steps) to 26 s (5 steps) on 16 vCPUs, summing to 76 s."]}}